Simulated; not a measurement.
{"formula": "Y2Co2Zn", "space_group": "P4/mbm", "property": "relaxed structure and formation energy", "method": {"name": "r²SCAN", "program": "dft", "known_error": "On magnetic metals in our tests, it missed measured formation enthalpies by 0.08 eV per atom and volumes by 2% on average. Its competing phases and elements may have used any of our builds. Put on one zero, their energies agreed within 0.13 meV per atom in nine of ten, but about one magnetic run in fifty ended in another state."}, "notes": ["A learned potential took the relaxation's first steps, and DFT finished it. No distortion of lower symmetry was looked for, except any that an order of spins or orbitals brings, so the crystal may be unstable against one.", "The hull is built from a list of measured and predicted phases of these elements, in the same method. Most of those were relaxed by a learned potential and then loosely by DFT, which in a few left the potential's cell as it was.", "In our tests the cohesive energies of 22 transition metals missed by 0.4 eV per atom on average, and a compound carries its elements' errors in proportion.", "The states at the Fermi level are averaged over about 0.1 eV.", "The formation energy is relative to hcp Y (ferromagnetic in r²SCAN, unlike the real metal; the moments lower that metal by about 40 meV per Y atom), ferromagnetic fcc Co (lower in r²SCAN than its usual form) and hcp Zn.", "r²SCAN puts the magnetic metals Cr, Fe and Co too low in energy beside many of their compounds, so one that has been made can seem unstable, most of all where that element is among its competing phases. In our tests, the formation energies of CoSb, Co₂P, Zr₂Co, HfCo₂, FeGe, FeSi and Cr₃Si lay about 0.1 to 0.2 eV per atom above measured ones, but those of Pt's alloys with Cr or Fe (CrPt₃, FePt, FePt₃ and Fe₃Pt) lay about as far below.", "r²SCAN can give a metal moments that are too large, or that the real one lacks, and can choose the wrong order."], "caution": "Some of these results are doubtful; see the notes after them.", "values": {"formation_energy_eV_per_atom": -0.099, "energy_above_hull_meV_per_atom": 138, "cohesive_energy_eV_per_atom": 3.93, "band_gap_eV": 0.0, "states_at_fermi_level_per_eV_per_atom": 0.84, "unenhanced_sommerfeld_coefficient_mJ_per_K2_per_mol_of_atoms": 1.98, "density_g_per_cm3": 6.32, "volume_Å3_per_atom": 18.97, "magnetic_order": "antiferromagnetic", "kind_of_order_is_decided_in_this_method": false, "net_moment_μB_per_formula_unit": 0.0, "dimensions_of_bonding": 3, "is_polar": false, "nearest_neighbours_Å": {"Co–Co": 2.22, "Co–Zn": 2.76, "Y–Co": 2.83}, "neighbours": {"Y": "6 Co (2 at 2.83 and 4 at 2.89 Å), 4 Zn at 3.22 Å and 5 Y (1 at 3.52 and 4 at 3.56 Å)", "Co": "1 Co at 2.22 Å, 2 Zn at 2.76 Å and 6 Y (2 at 2.83 and 4 at 2.89 Å)", "Zn": "4 Co at 2.76 Å and 8 Y at 3.22 Å [cuboctahedron]"}, "lowest_mixture_of_other_formulas": [{"formula": "Y4CoZn3", "space_group": "P4/mmm", "share_of_atoms": 0.533, "formation_energy_eV_per_atom": -0.322, "structure_is_from": "Alexandria"}, {"formula": "Y3Co8", "space_group": "Im-3m", "share_of_atoms": 0.44, "formation_energy_eV_per_atom": -0.14, "structure_is_by_analogy": true}, {"formula": "YCo", "space_group": "R-3m", "share_of_atoms": 0.027, "formation_energy_eV_per_atom": -0.116, "structure_is_from": "the Materials Project"}], "energy_above_that_mixture_meV_per_atom": 138}, "structure": {"cell": {"a": 6.871, "c": 4.019}, "sites": [["Y", "4g", 0.1809, 0.6809, 0], ["Co", "4h", 0.3858, 0.8858, 0.5], ["Zn", "2b", 0, 0, 0.5]], "relaxed_in": "r²SCAN", "before_relaxation": {"source": "a calculated one from the Alexandria database", "space_group": "P4/mbm", "cell": {"a": 6.88, "c": 3.979}, "sites": [["Y", "4g", 0.1805, 0.6805, 0], ["Co", "4h", 0.3833, 0.8833, 0.5], ["Zn", "2b", 0, 0, 0.5]]}}, "notes_on_the_results": {"notes": ["Another structure of this formula, one from Alexandria in space group Immm, lies 82 meV per atom below the crystal. That structure has a formation energy of −0.181 eV per atom and 18.6 Å³ per atom, and is listed with 5 atoms in its primitive cell. On its own mesh of k-points, that structure's gap is zero in r²SCAN.", "The magnetic order is undecided, since the lowest states are too close to rank with confidence.", "In its magnetic order, a distortion shifts atoms by up to 0.01 Å, which is averaged out in the structure that is given."]}, "run_times": {"relaxation_and_ground_state": ["The learned potential PET-OMat, first guess at the structure, which DFT may not use (10 atoms): 5 s on 4 vCPUs (AMD EPYC).", "r²SCAN single point, 9 runs (10 atoms): from 9 s (160 k-points, light settings) to 57 s (160 k-points, spin-polarised, light settings) on 4 vCPUs (Intel Xeon), summing to 3.8 min.", "r²SCAN single point, 13 runs (spin-polarised): from 9 s (10 atoms, 512 k-points) to 2.0 min (40 atoms, 128 k-points) on 16 vCPUs, summing to 6.5 min.", "r²SCAN relaxation, 5 runs (spin-polarised): from 19 s (10 atoms, 192 k-points, 6 steps) to 2.7 min (40 atoms, 64 k-points, 7 steps) on 16 vCPUs (Intel Xeon), summing to 4.8 min.", "r²SCAN single point with band energies (40 atoms, 128 k-points, bands at 58 k-points, spin-polarised): 3.3 min on 16 vCPUs (Intel Xeon).", "Together these used 4.2 vCPU-hours."]}}